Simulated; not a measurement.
{"formula": "SrFe2Al3", "space_group": "Cmcm", "property": "magnetic ground state among collinear orders", "method": {"name": "r²SCAN", "program": "dft", "known_error": "On metals of V to Ni other than oxides and halides in our tests, it told rightly whether a magnet has a net moment or is an antiferromagnet in 82 of 96, made strong magnets' net moments 14% too large on average, and gave moments to 13 of 22 that have no magnetic order. Its competing phases and elements may have used any of our builds. Put on one zero, their energies agreed within 0.13 meV per atom in nine of ten, but about one magnetic run in fifty ended in another state."}, "notes": ["The moments are spins alone, and a site's is that within a sphere whose radius is about 0.4 of its atom's shortest bond.", "r²SCAN puts the magnetic metals Cr, Fe and Co too low in energy beside many of their compounds, so one that has been made can seem unstable, most of all where that element is among its competing phases.", "Plain r²SCAN's moments in the antiferromagnetic metals that we tested were about right where the measured ones are large, but 1 to 2 μB too high where those are about 2 μB or less. Plain r²SCAN also gives moments, small or large, to many metals that have no magnetic order."], "caution": "Some of these results are doubtful; see the notes after them.", "structure": {"cell": {"a": 10.476, "b": 8.371, "c": 5.1}, "sites": [["Sr", "4c", 0, 0.1613, 0.25], ["Fe", "8e", 0.2946, 0, 0], ["Al", "4c", 0, 0.5556, 0.25], ["Al", "8g", 0.2046, 0.7658, 0.25]], "relaxed_in": "r²SCAN", "starting_structure": "a guess, made by putting other elements into a known structure and scaling its cell"}, "values": {"magnetic_order": "antiferromagnetic", "kind_of_order_is_decided_in_this_method": true, "net_moment_μB_per_formula_unit": 0.0, "site_moments_μB": {"Fe": [2.54, -2.54]}, "list_of_orders": [{"order": "the ground state's order (spins opposed in none of the Fe–Fe pairs at 2.54 Å, all at 4.27 Å and all at 4.32 Å)", "energy_meV_per_magnetic_atom": -60}, {"order": "spins opposed in none of the Fe–Fe pairs at 2.54 Å, half at 4.27 Å and all at 4.32 Å", "energy_meV_per_magnetic_atom": -51}, {"order": "spins opposed in none of the Fe–Fe pairs at 2.54 Å, all at 4.27 Å and none at 4.32 Å", "energy_meV_per_magnetic_atom": -31}, {"order": "spins opposed in none of the Fe–Fe pairs at 2.54 Å, none at 4.27 Å and all at 4.32 Å", "energy_meV_per_magnetic_atom": -24}, {"order": "parallel spins", "energy_meV_per_magnetic_atom": 0}, {"order": "spins opposed in all of the Fe–Fe pairs at 2.54 Å, all at 4.27 Å and all at 4.32 Å", "energy_meV_per_magnetic_atom": 124}]}, "ground_state": {"method": "r²SCAN", "program": "dft", "energy_above_hull_meV_per_atom": 53}, "notes_on_the_results": {"notes": ["By their coarse meshes of k-points, the list's energies can be several meV off.", "Spins are parallel out to 2.55 Å, and opposed in all of the Fe–Fe pairs at 4.29 Å and in all at 4.99 Å. The spins form alternating (110) layers, 2.7 to 3.9 Å apart.", "This is the lowest state found from 23 collinear starts. The list's distances and energies, per Fe, are from rougher runs with fewer k-points, on the structure relaxed from parallel spins. With the two compared states relaxed and with the full k-points, this state lies 66 meV per Fe below parallel spins. The list leaves out further states, from −10.6 up."]}}